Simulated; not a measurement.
{"series": "Splitting the dimer of ZnHZ, in the gas", "what_changes": "the ligand Z", "about": "These values are gathered from the members' own records, and the series may have further members that aren't given here. A pair of members is compared in the methods that have both. The methods disagree on it if two put it in opposite orders, each by more than any stated margin, and it's otherwise too close to tell if one is within that margin. Signs are counted likewise. A percentage is null where the mean size is within the margin. Agreement between methods doesn't show that they're right.", "quantities": [{"quantity": "the reaction's enthalpy at 298 K, in kJ/mol", "methods_and_checks": ["Single points, in Gaussian bases, on PBE0-D3(BJ) structures, with shared vibrational and spin–orbit terms. CCSD(T) is in a triple-zeta basis, with MP2's correction to quadruple zeta. A member may never have been made. The check that follows covers only the members that are marked as within it. On 20 measured enthalpies of splitting dimers (halides of Li, Na, K, Al, Ga, In, Sn and Fe, and Al2Me6), ωB97M-V is off by a mean of 5 kJ/mol (3.1%), and passes the marks that were set beforehand."], "members": [{"member": "ZnH2 (Z = H)", "note": "The dimer is bridged by 2 H.", "ωB97M-V": 44.4, "PBE0-D3(BJ)": 52.4, "r²SCAN-D4": 59.1, "ωB97M(2)": 52.2, "CCSD(T)": 57.4}, {"member": "ZnHMe (Z = Me)", "note": "The dimer is bridged by 2 H.", "ωB97M-V": 32.2, "PBE0-D3(BJ)": 40.3, "r²SCAN-D4": 44.5, "ωB97M(2)": 39.8, "CCSD(T)": 43.2}, {"member": "ZnHEt (Z = Et)", "note": "The dimer is bridged by 2 H.", "ωB97M-V": 38.2, "PBE0-D3(BJ)": 46.2, "r²SCAN-D4": 51.1, "ωB97M(2)": 45.4, "CCSD(T)": 48.7}, {"member": "ZnH(vinyl) (Z = vinyl, vinyl)", "note": "The dimer is bridged by 1 H and 1 vinyl.", "ωB97M-V": 35.7, "PBE0-D3(BJ)": 40.7, "r²SCAN-D4": 46.0, "ωB97M(2)": 39.9, "CCSD(T)": 46.3}, {"member": "ZnHF (Z = F)", "note": "The dimer is bridged by 2 F.", "ωB97M-V": 124.3, "PBE0-D3(BJ)": 117.8, "r²SCAN-D4": 126.8, "ωB97M(2)": 122.6, "CCSD(T)": 137.4}, {"member": "ZnHCl (Z = Cl)", "note": "The dimer is bridged by 2 Cl.", "ωB97M-V": 74.4, "PBE0-D3(BJ)": 75.9, "r²SCAN-D4": 79.2, "ωB97M(2)": 73.7, "CCSD(T)": 81.2}, {"member": "ZnHBr (Z = Br)", "note": "The dimer is bridged by 2 Br.", "ωB97M-V": 68.2, "PBE0-D3(BJ)": 72.3, "r²SCAN-D4": 73.4, "ωB97M(2)": 68.7, "CCSD(T)": 75.3}, {"member": "ZnHI (Z = I)", "note": "The dimer is bridged by 2 I.", "ωB97M-V": 60.6, "PBE0-D3(BJ)": 67.9, "r²SCAN-D4": 65.9, "ωB97M(2)": 61.2, "CCSD(T)": 65.4}, {"member": "ZnH(NH2) (Z = NH2, amido)", "note": "The dimer is bridged by 2 NH2.", "ωB97M-V": 131.7, "PBE0-D3(BJ)": 134.1, "r²SCAN-D4": 134.9, "ωB97M(2)": 135.7, "CCSD(T)": 146.0}, {"member": "ZnH(NMe2) (Z = NMe2, dimethylamido)", "note": "The dimer is bridged by 2 NMe2.", "ωB97M-V": 135.1, "PBE0-D3(BJ)": 133.8, "r²SCAN-D4": 136.1, "ωB97M(2)": 141.7, "CCSD(T)": 159.2}, {"member": "ZnH(NEtMe) (Z = NEtMe, ethylmethylamido)", "note": "The dimer is bridged by 2 NEtMe. ωB97M-V's reaction energy is 25 kJ/mol below CCSD(T)'s 170 (both electronic), so the main value is unsure.", "ωB97M-V": 140.1, "PBE0-D3(BJ)": 137.9, "r²SCAN-D4": 139.1, "ωB97M(2)": 146.5, "CCSD(T)": 165.6}, {"member": "ZnH(NEt2) (Z = NEt2, diethylamido)", "note": "The dimer is bridged by 2 NEt2. ωB97M-V's reaction energy is 26 kJ/mol below CCSD(T)'s 159 (both electronic), so the main value is unsure.", "ωB97M-V": 127.3, "PBE0-D3(BJ)": 124.0, "r²SCAN-D4": 121.7, "ωB97M(2)": 132.4, "CCSD(T)": 153.5}, {"member": "ZnH(OH) (Z = OH, hydroxo)", "note": "The dimer is bridged by 2 OH.", "ωB97M-V": 153.3, "PBE0-D3(BJ)": 147.5, "r²SCAN-D4": 153.3, "ωB97M(2)": 154.5, "CCSD(T)": 169.5}, {"member": "ZnH(OMe) (Z = OMe, methoxo)", "note": "The dimer is bridged by 2 OMe.", "ωB97M-V": 166.7, "PBE0-D3(BJ)": 160.8, "r²SCAN-D4": 166.8, "ωB97M(2)": 170.4, "CCSD(T)": 185.3}, {"member": "ZnH(OEt) (Z = OEt, ethoxo)", "note": "The dimer is bridged by 2 OEt.", "ωB97M-V": 165.5, "PBE0-D3(BJ)": 159.9, "r²SCAN-D4": 163.7, "ωB97M(2)": 169.4, "CCSD(T)": 184.1}, {"member": "ZnH(OiPr) (Z = OiPr, isopropoxo)", "note": "The dimer is bridged by 2 OiPr.", "ωB97M-V": 166.8, "PBE0-D3(BJ)": 160.9, "r²SCAN-D4": 164.9, "ωB97M(2)": 169.8, "CCSD(T)": 184.8}, {"member": "ZnH(OtBu) (Z = OtBu, tert-butoxo)", "note": "The dimer is bridged by 2 OtBu.", "ωB97M-V": 170.4, "PBE0-D3(BJ)": 164.2, "r²SCAN-D4": 168.1, "ωB97M(2)": 171.5, "CCSD(T)": 187.0}, {"member": "ZnH(SH) (Z = SH, sulfanyl)", "note": "The dimer is bridged by 2 SH.", "ωB97M-V": 83.5, "PBE0-D3(BJ)": 90.7, "r²SCAN-D4": 91.7, "ωB97M(2)": 86.2, "CCSD(T)": 92.3}, {"member": "ZnH(SMe) (Z = SMe, methanethiolato)", "note": "The dimer is bridged by 2 SMe.", "ωB97M-V": 111.0, "PBE0-D3(BJ)": 118.8, "r²SCAN-D4": 120.3, "ωB97M(2)": 116.1, "CCSD(T)": 121.2}], "agreement": {"margin": 4.0, "all methods": {"on_each_member's_sign": {"agree": 19, "disagree": 0}, "on_each_pair's_order": {"agree": 154, "disagree": 2, "too_close_to_tell": 15}}, "PBE0-D3(BJ) against ωB97M-V": {"on_each_member's_sign": {"agree": 19, "disagree": 0}, "on_each_pair's_order": {"agree": 159, "disagree": 0, "too_close_to_tell": 12}, "mean_difference": 0.879, "mean_absolute_difference_as_percent_of_the_mean_size": 5.0, "mean_absolute_difference_in_changes_between_members_as_percent_of_their_mean_size": 11.7}, "r²SCAN-D4 against ωB97M-V": {"on_each_member's_sign": {"agree": 19, "disagree": 0}, "on_each_pair's_order": {"agree": 160, "disagree": 0, "too_close_to_tell": 11}, "mean_difference": 4.06, "mean_absolute_difference_as_percent_of_the_mean_size": 5.0, "mean_absolute_difference_in_changes_between_members_as_percent_of_their_mean_size": 11.8}, "ωB97M(2) against ωB97M-V": {"on_each_member's_sign": {"agree": 19, "disagree": 0}, "on_each_pair's_order": {"agree": 160, "disagree": 0, "too_close_to_tell": 11}, "mean_difference": 3.59, "mean_absolute_difference_as_percent_of_the_mean_size": 3.6, "mean_absolute_difference_in_changes_between_members_as_percent_of_their_mean_size": 5.8}, "CCSD(T) against ωB97M-V": {"on_each_member's_sign": {"agree": 19, "disagree": 0}, "on_each_pair's_order": {"agree": 159, "disagree": 1, "too_close_to_tell": 11}, "mean_difference": 14.4, "mean_absolute_difference_as_percent_of_the_mean_size": 13.5, "mean_absolute_difference_in_changes_between_members_as_percent_of_their_mean_size": 12.5}}}]}